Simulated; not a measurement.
{"step": "(CH3)2NNH2* → N(CH3)2* + NH2*", "covered_by": "Cl*, 6 in the cell, or 5.9 a nm²", "face": "Ru(0001)", "about": "Part of a network of reactions for the thermal atomic layer deposition of Ru on itself. The slab was cut from the crystal at rev-vdW-DF2's lattice (a = 2.711, c = 4.276 Å), and is 6.4 Å thick, with its lowest 50% of atoms held. In rev-vdW-DF2's tests of this slab with Cl, CO and an adatom, a finer k-mesh than the energies' moved an energy of adsorption by up to 0.01 eV (0.5%), a wider cell (where the site was the same) by 0.01 eV (0.6%), and more held layers by 0.07 eV (3.3%), where the percentages are of those energies' mean size.", "method": "Plane-wave PAW DFT in our DFT code. rev-vdW-DF2 made the structures and vibrations, from starts that learned potentials proposed, and r²SCAN+rVV10, optB88-vdW and RPBE are single points on those structures. optB88-vdW is close kin to rev-vdW-DF2, so their agreement shows little. RPBE has no dispersion, so it binds large fragments too weakly, to the slab and to each other. A star marks what is adsorbed. Energies are electronic, with no zero-point energy unless they say so. PET-MAD ran with D3 dispersion. The slab is Ru64, with its lowest 32 atoms held, in a cell of 1.02 nm² by 22.5 Å, with a dipole correction. Its k-mesh is 2×2 shifted for structures and 3×3 shifted for energies, which are extrapolated from a Gaussian smearing of 0.2 eV. Each energy had a search for lower electronic states. rev-vdW-DF2's also tested for a magnet, and the other methods have spin only where it found one. In a bond or a structure the slab's atoms are marked (s) and the layer's (l), and z is from the slab's highest atom under the layer alone. Atoms count as bonded within 1.22 times the sum of their covalent radii plus 0.1 Å, and hollows of different stacking aren't told apart. Wavenumbers are with the slab held still, so by the reduced mass the stretch of a bond to one of its atoms is too low, by up to about half where that atom is much the lighter. The layer is held still too, so the stretch of a heavy atom's bond to one of its light atoms can be several times too low. The layer's copies are spectators, and whatever the equation names is added to them. Every structure has that same count, which stay whole on the slab but are arranged anew, and its energy is taken against the layer alone, as its own search arranged it, which needn't be the lowest way. What is added can squeeze the spectators into the rest of a small cell, which can cost more than on a wide face at this coverage. Only a metal atom that is added, bare or in a complex, may bond to spectators, and not if one of its ligands is their like. Any other bond to one counts as another species, and so as another step. Whether such a layer would form, or last at a process's temperature, isn't tested here. Each reactant and product is at its lowest found, in a cell of its own with the whole layer.", "the_layer_alone_in_rev-vdW-DF2": {"copies_by_their_bonds": {"Cl to 3 Ru": 4, "Cl to 2 Ru": 2}}, "search": "The learned potential PET-MAD began 18 scans and 40 guesses with the bonds half made, tried tops in 64 further arrangements of the spectators, and refined the lowest. DFT tried 3 of its lowest paths, and a lower one may exist. Moves between sites, of the spectators too, are taken to be faster than the step.", "known_errors": ["Against 15 barriers of small molecules on Ru, Rh, Ir and NiAl, derived from measurements (three are those of functionals that match molecular beams, one of them RPBE), the mean absolute error was 0.41 eV (46% of the mean size) in rev-vdW-DF2, 0.50 (55%) in r²SCAN+rVV10, 0.35 (39%) in optB88-vdW and 0.16 (18%) in RPBE. On average rev-vdW-DF2 put the 7 from the gas 0.56 eV (77%) too low, the 5 splittings on the surface 0.29 eV (31%) too low and the 3 recombinations 0.28 eV (22%) too high. In rev-vdW-DF2, 29 differences between them of over 0.2 eV (0.87 on average) were 58% off, and 86% had the right sign. So rev-vdW-DF2 missed our pass mark (0.2 eV and 25%, with differences under 50% off and 85% right in sign). RPBE met it. Trends between faces are barely tested. No measured case had a halogen, a precursor or a large ligand, or was on Mo or a silicide.", "That check is of clean faces. Among spectators only two values were checked, water's binding among O on Ru and CO's barrier to burning among O on Rh (with 0.44 of a layer, against the measured 0.5), and the mean absolute error was 0.18 eV (20% of the mean size) in rev-vdW-DF2, 0.33 (37%) in r²SCAN+rVV10, 0.18 (21%) in optB88-vdW and 0.27 (30%) in RPBE. These are too few for a pass.", "A lower arrangement may exist. A fragment that is no step's reactant has seldom had such a start.", "Of 161 random states and tops on covered faces, a search twice as long from another seed found one lower by over 0.1 eV for 29 (18%), by 1.12 eV at most, and only a higher one for 25. It found one for 1 of the 2 that had none.", "In 14 random cases with no spin in the narrower cells, VASP's r²SCAN+rVV10 gave the saddles' heights over their two ends within 0.008 eV of this program's on average (1.0% of their mean size), and 0.04 eV at worst."], "outcome": "The top is a saddle that was converged on DFT's forces, with a negative curvature along its mode. DFT relaxations from its two sides gave the structures before and after it. Those could stop at 0.05 eV/Å, so either may be a shelf and no true minimum.", "top_above_the_reactants_eV": {"covered": {"rev-vdW-DF2": 0.59, "r²SCAN+rVV10": 0.67, "optB88-vdW": 0.59}, "clean": {"rev-vdW-DF2": 0.34, "r²SCAN+rVV10": 0.44, "optB88-vdW": 0.3, "RPBE": 0.34}}, "top_above_the_free_molecule_eV": {"covered": {"rev-vdW-DF2": -0.82, "r²SCAN+rVV10": -0.96, "optB88-vdW": -0.97, "RPBE": 0.83, "range": "1.80 eV, 201% of their mean size (0.15 eV without RPBE)", "signs": "differ, but only by RPBE's"}, "clean": {"rev-vdW-DF2": -1.47, "r²SCAN+rVV10": -1.63, "optB88-vdW": -1.51, "RPBE": -0.15}}, "rise_of_the_top_from_the_clean_face_eV": {"rev-vdW-DF2": 0.65, "r²SCAN+rVV10": 0.67, "optB88-vdW": 0.54, "RPBE": 0.98, "range": "0.44 eV, 62% of their mean size (0.13 eV without RPBE)", "signs": "agree"}, "rates": {"about": "By transition-state theory, at kT/h over the highest in free energy of the top and the two sides, with no tunnelling, diffusion or count of equivalent paths. Where two fragments meet, a constant is per site, and is to be multiplied by both coverages. The adsorbate's atoms vibrate harmonically on a rigid slab, with imaginary modes and those under 50 cm⁻¹ raised to that, which understates the entropy of what is loosely bound. They leave out the layer's own vibrations and the entropy of its arrangements. The products apart have no energy here, so no rise to them is counted.", "°C": [200, 300, 400], "forward": {"rev-vdW-DF2_zero_point_change_to_the_top_eV": -0.08, "rev-vdW-DF2_prefactor_over_the_top_at_300_°C_per_s": "1.2e+12", "log10_rate_constant_per_s": {"rev-vdW-DF2": [6.6, 7.6, 8.3], "r²SCAN+rVV10": [5.8, 6.9, 7.7], "optB88-vdW": [6.6, 7.6, 8.3], "RPBE": [1.4, 3.3, 4.6], "range": [5.2, 4.3, 3.7], "range_without_RPBE": [0.8, 0.7, 0.6]}}, "from_the_gas": {"about": "Of an ideal gas that is trapped at every collision, and then either leaves or takes this step, on 15 sites a nm². It assumes a free way to where the path begins, which may be a ready hole in the layer, so the real chance may be orders of magnitude lower.", "collisions_per_site_and_s_at_10_Pa": [10000.0, 9500.0, 8700.0], "log10_chance_per_collision_if_the_way_in_is_free": {"rev-vdW-DF2": [0.0, 0.0, -0.1], "r²SCAN+rVV10": [0.0, 0.0, 0.0], "optB88-vdW": [0.0, 0.0, 0.0], "RPBE": [-14.7, -13.0, -11.8], "range": [14.7, 13.0, 11.8], "range_without_RPBE": [0.0, 0.0, 0.1]}}}, "in_rev-vdW-DF2": {"apart": {"(CH3)2NNH2*": "N to 1 Ru", "NH2*": "N to 2 Ru"}, "along_the_path": {"before": {"eV_against_the_top_on_the_structures_mesh": -0.53, "parting_N5–N10_Å": 1.49, "bonded": "N to 1 Ru (×2)"}, "top": {"eV_against_the_top_on_the_structures_mesh": 0.0, "parting_N5–N10_Å": 2.04, "bonded": "N to 1 Ru (×2)"}, "after": {"eV_against_the_top_on_the_structures_mesh": -0.18, "parting_N5–N10_Å": 2.82, "bonded": "N to 1 Ru (×2)"}}, "at_the_top": {"bonds_to_the_slab_Å": {"N5–Ru(s)": [2.1], "N10–Ru(s)": [2.0]}, "own_bonds_Å": {"C1–N5": 1.46, "N5–C6": 1.46}, "bader_charge_e": -0.08, "bader_charges_e": {"C1": 0.3, "N5": -0.79, "C6": 0.31, "N10": -0.84}, "work_function_eV": {"the_layer_alone": 5.26, "with_it": 4.48}, "wavenumbers_cm-1": "254i 156 168 182 205 233 276 295 307 396 490 519 580 732 775 901 980 1049 1092 1131 1180 1368 1390 1408 1410 1429 1436 1447 2894 2901 2954 2962 3091 3112 3295 3423", "to_the_nearest_spectators_Å": ["H2–Cl(l) 2.36", "H11–Cl(l) 2.43", "H7–Cl(l) 2.58"], "structure_Å": "C1 0.00 0.00 3.05; H2 -0.88 -0.38 2.54; H3 -0.29 0.50 3.99; H4 0.65 -0.85 3.30; N5 0.75 0.92 2.20; C6 1.87 1.41 3.00; H7 2.41 2.21 2.49; H8 1.51 1.78 3.98; H9 2.57 0.58 3.17; N10 -0.40 2.59 2.04; H11 0.14 3.23 2.63; H12 -1.24 2.26 2.53; Ru(s) 0.88 0.67 0.12; Ru(s) -0.47 2.94 0.07; Cl(l) -3.17 -0.25 1.94; Cl(l) 2.00 4.66 2.00; Cl(l) 4.89 1.72 1.99"}}, "doubts": ["The barrier to getting through the layer from the gas has no estimate here, and may be what limits this step."], "run_times": ["a search for a fragment's layers with the learned potential PET-MAD (77 atoms): 969 s on 16 vCPUs (AMD EPYC).", "anneals by molecular dynamics, and relaxations with a learned potential, and not DFT (70 atoms): 92 s on one shared H100.", "relaxations with a learned potential, and not DFT (70 atoms): 1 s on one shared H100.", "rev-vdW-DF2 relaxation of a slab in our DFT code, 4 runs (70 atoms): 33 to 39 s each on 16 vCPUs (AMD EPYC).", "rev-vdW-DF2 single point on a slab in our DFT code, with a search for lower electronic states, 3 runs (70 to 82 atoms): 41 to 547 s each on 16 vCPUs (AMD EPYC, Intel Xeon).", "a search for a fragment's poses with the learned potential PET-MAD (76 atoms): 376 s on 16 vCPUs (AMD EPYC).", "a search for a step's saddles with the learned potential PET-MAD, 2 runs (76 to 82 atoms): 618 to 969 s each on 16 vCPUs (AMD EPYC).", "a search for a fragment's poses among spectators with the learned potential PET-MAD (82 atoms): 327 s on 16 vCPUs (AMD EPYC).", "rev-vdW-DF2 search for a saddle and its ends in our DFT code, with the learned potential PET-MAD choosing the steps (82 atoms): 1,094 s on 16 vCPUs (Intel Xeon).", "r²SCAN+rVV10 single point on a slab in our DFT code, with a search for lower electronic states, 2 runs (70 to 82 atoms): 159 to 196 s each on 16 vCPUs (AMD EPYC, Intel Xeon).", "optB88-vdW single point on a slab in our DFT code, with a search for lower electronic states, 2 runs (70 to 82 atoms): 43 to 51 s each on 16 vCPUs (AMD EPYC).", "RPBE single point on a slab in our DFT code, with a search for lower electronic states, 2 runs (70 to 82 atoms): 26 to 45 s each on 16 vCPUs (AMD EPYC).", "rev-vdW-DF2 force constants of an adsorbate by finite differences in our DFT code, 2 runs (82 atoms): 978 to 1,589 s each on 16 vCPUs (Intel Xeon)."]}